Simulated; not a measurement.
{"formula": "Na2PtPaO6", "space_group": "R-3", "property": "relaxed structure and formation energy", "method": {"name": "r²SCAN", "program": "dft", "known_error": "On compounds of Pa to Cm in our tests, with or without rVV10, it missed over 50 measured formation enthalpies by 0.07 to 0.08 eV per atom and 147 volumes by 2.2% on average. Its competing phases and elements may have used any of our builds. Put on one zero, their energies agreed within 0.13 meV per atom in nine of ten, but about one magnetic run in fifty ended in another state."}, "notes": ["A learned potential took the relaxation's first steps, and DFT finished it. No distortion of lower symmetry was looked for, except any that an order of spins or orbitals brings, so the crystal may be unstable against one.", "The values with spin–orbit coupling rest on a further run, with no atom moved. All the others leave it out. With Pa to Cm we haven't tested the coupling's effect on the formation energy against measurement, and it can differ much between functionals and between programs.", "The hull is built from a list of measured and predicted phases of these elements, in the same method. Most of those were relaxed by a learned potential and then loosely by DFT, which in a few left the potential's cell as it was.", "In our tests the cohesive energies of 22 transition metals missed by 0.4 eV per atom on average, and a compound carries its elements' errors in proportion.", "In our tests the cohesive energies of Th to Cm missed by up to 1 eV per atom.", "The states at the Fermi level are averaged over about 0.1 eV.", "Through its 9 O, Na shares faces with 1 Pt and 1 Pa, edges with 6 Na, 3 Pt and 3 Pa, and corners with 6 Na. Through its 6 O, Pt shares faces with 2 Na, edges with 6 Na, and corners with 6 Pa. Through its 6 O, Pa shares faces with 2 Na, edges with 6 Na, and corners with 6 Pt.", "The formation energy is relative to bcc Na, fcc Pt, tetragonal Pa and O₂ molecules.", "Our list of phases has no other structure of this formula, so none was compared.", "Few compounds of Pa have been made, so a missing competing phase is likelier than usual.", "Protactinium has no stable isotope, so this crystal is radioactive."], "caution": "Some of these results are doubtful; see the notes after them.", "values": {"formation_energy_eV_per_atom": -2.096, "energy_above_hull_meV_per_atom": 87, "cohesive_energy_eV_per_atom": 5.22, "band_gap_eV": 0.0, "states_at_fermi_level_per_eV_per_atom": 0.51, "unenhanced_sommerfeld_coefficient_mJ_per_K2_per_mol_of_atoms": 1.21, "density_g_per_cm3": 7.26, "volume_Å3_per_atom": 12.99, "magnetic_order": "none", "kind_of_order_is_decided_in_this_method": false, "list_of_orders": [{"order": "parallel spins (0.2 μB on Pt)", "energy_meV_per_magnetic_atom": 0}, {"order": "no moments", "energy_meV_per_magnetic_atom": 4.0}], "formation_energy_with_spin_orbit_eV_per_atom": -2.133, "band_gap_with_spin_orbit_eV": 0.0, "states_at_fermi_level_with_spin_orbit_per_eV_per_atom": 0.4, "dimensions_of_bonding": 3, "is_polar": false, "nearest_neighbours_Å": {"Pt–O": 1.96, "Pa–O": 2.15, "Na–O": 2.4}, "neighbours": {"Na": "9 O (3 at 2.40, 3 at 2.85 and 3 at 2.91 Å) [3 more O at 3.27 Å]", "Pt": "6 O at 1.96 Å [PtO₆ octahedron]", "Pa": "6 O at 2.15 Å [PaO₆ octahedron]", "O": "1 Pt at 1.96 Å, 1 Pa at 2.15 Å and 3 Na (1 at 2.40, 1 at 2.85 and 1 at 2.91 Å)"}, "shortest_distances_of_other_pairs_Å": {"Na–Pa": 3.47, "Na–Pt": 3.47, "Na–Na": 3.99}, "lowest_mixture_of_other_formulas": [{"formula": "Na2PtO3", "space_group": "Fddd", "share_of_atoms": 0.5, "formation_energy_eV_per_atom": -1.335, "structure_is_from": "the Materials Project"}, {"formula": "NaPa3O8", "space_group": "C2/m", "share_of_atoms": 0.4, "formation_energy_eV_per_atom": -3.708, "structure_is_from": "our own calculations"}, {"formula": "O2", "space_group": "C2/m", "share_of_atoms": 0.05, "formation_energy_eV_per_atom": -0.028, "structure_is_from": "the Materials Project"}, {"formula": "PtO2", "space_group": "Pnnm", "share_of_atoms": 0.05, "formation_energy_eV_per_atom": -0.625, "structure_is_from": "the Materials Project"}], "energy_above_that_mixture_meV_per_atom": 87}, "structure": {"cell": {"a": 5.67, "c": 14.001}, "sites": [["Na", "6c", 0, 0, 0.2482], ["Pt", "3a", 0, 0, 0], ["Pa", "3b", 0, 0, 0.5], ["O", "18f", 0.0169, 0.4314, 0.7467]], "relaxed_in": "r²SCAN", "before_relaxation": {"source": "a calculated one from the Alexandria database", "space_group": "R-3", "cell": {"a": 5.717, "c": 14.249}, "sites": [["Na", "6c", 0, 0, 0.253], ["Pt", "3a", 0, 0, 0], ["Pa", "3b", 0, 0, 0.5], ["O", "18f", 0.0136, 0.434, 0.7465]]}}, "notes_on_the_results": {"notes": ["The magnetic order is undecided, since the lowest states are too close to rank with confidence. One of them has a net moment of 0.8 μB per formula unit, and the values are for another.", "This is the lowest state found from six collinear starts. The list's distances and energies, per Pt, are from rougher runs with fewer k-points, on the structure relaxed from parallel spins. With the full k-points, and relaxed only where that promised a gain, this state lies 0.6 meV per Pt below parallel spins. Relaxing this order promised next to no gain, so its structure is the one to which the parallel start relaxed."]}, "run_times": {"relaxation_and_ground_state": ["The learned potential PET-MAD, first guess at the structure, which DFT may not use (10 atoms): 19 s on 4 vCPUs (Intel Xeon).", "r²SCAN single point, 5 runs (10 atoms): from 12 s (4×4×4 k-mesh, spin-polarised) to 23 s (6×6×6 k-mesh, spin-polarised, light settings) on 4 vCPUs (Intel Xeon), summing to 82 s.", "r²SCAN single point, 8 runs: from 11 s (10 atoms, 9×9×9 k-mesh) to 52 s (20 atoms, 108 k-points, spin-polarised, light settings) on 16 vCPUs (Intel Xeon), summing to 3.2 min.", "r²SCAN relaxation (10 atoms, 7×7×7 k-mesh, spin-polarised, 5 steps): 43 s on 16 vCPUs (Intel Xeon).", "r²SCAN single point with band energies (10 atoms, 7×7×7 k-mesh, bands at 294 k-points): 14 s on 16 vCPUs (Intel Xeon).", "r²SCAN single point with density of states (10 atoms, 5×5×5 k-mesh, 10×10×10 k-mesh for the density of states): 8 s on 16 vCPUs (Intel Xeon).", "r²SCAN+SOC single point with density of states (10 atoms, 5×5×5 k-mesh, 10×10×10 k-mesh for the density of states): 21 s on 16 vCPUs (Intel Xeon).", "Together these used 81 vCPU-minutes."]}}